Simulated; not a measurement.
{"formula": "VMnAl", "space_group": "P4/nmm", "property": "altermagnetism and spin splitting", "method": {"name": "r²SCAN", "program": "our DFT code", "known_error": "Its classing of a given order agreed with a second analysis for all 137 antiferromagnets in our tests, so it is as sure as the calculated order and structure."}, "notes": ["In the calculated order, spins are opposed in all of the Mn–V pairs at 2.56 Å and in all of the V–V pairs at 2.69 Å. The real crystal's pattern can be another.", "The remaining notes are on the crystal's structure and ground state.", "r²SCAN can give a metal moments that are too large, or that the real one lacks, and can choose the wrong order.", "r²SCAN's large moments on V made several metals' volumes over 5% too large in our tests."], "caution": "The crystal's structure or ground state is in some doubt; see the notes after the results.", "structure": {"origin_choice": 2, "cell": {"a": 3.096, "c": 8.715}, "sites": [["V", "2c", 0.25, 0.25, 0.0892], ["Mn", "2c", 0.25, 0.25, 0.7589], ["Al", "2c", 0.25, 0.25, 0.4068]], "relaxed_in": "r²SCAN", "starting_structure": "a calculated one from the Open Quantum Materials Database"}, "values": {"is_altermagnet": false, "largest_spin_moment_within_a_sphere_μB": 2.93}, "ground_state": {"method": "r²SCAN", "program": "our DFT code", "energy_above_hull_meV_per_atom": 135, "magnetic_order": "antiferromagnetic"}, "repeats": [{"of": "an analysis of altermagnetism", "report": ["VASP calculated it again in r²SCAN, from its magnetic order and with no atom moved. The largest moment in an atom's sphere is 2.93 μB, where it was 2.93.", "Spin symmetry: it isn't an altermagnet, since an inversion takes one spin's atoms to the other's, which makes the two spins' bands the same at every k-point. None of the orders that the ground state searched is one.", "VASP made no search of its own for magnetic orders."], "run_times": {"this_calculation": ["VASP, r²SCAN single point, 2 runs (6 atoms, spin-polarised): 1.7 min (72 k-points, light settings) and 7.2 min (588 k-points) on 4 vCPUs (AMD EPYC)."]}}], "notes_on_the_results": {"notes": ["It isn't an altermagnet, since an inversion takes one spin's atoms to the other's, which makes the two spins' bands the same at every k-point. None of the orders that were searched is one.", "The remaining notes are on the crystal's structure and ground state.", "Another structure of this formula, one from OQMD in space group I4mm, lies 104 meV per atom below the crystal."]}}